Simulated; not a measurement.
{"property": "XPS core-level shifts at a defect", "host": "zinc-blende GaSb", "formula": "GaSb", "space_group": "F-43m", "defect": "Be on a site of Ga next to a vacancy of Sb", "symbol": "Be_Ga–v_Sb(0)", "charge": 0, "series": ["Core-level shifts of Be in zinc-blende GaSb", "Core-level shifts of the host's atoms around a guest on a site of Ga next to a vacancy of Sb in zinc-blende GaSb"], "method": "Every value is calculated by DFT, and not measured, in the plane-wave PAW program VASP 6.6.1. The cell has 216 sites, on a lattice from r²SCAN in our DFT code, with one mean-value k-point, a cutoff of 410 eV, a finer grid for the density than usual and the PAW files Be_GW, Ga_GW and Sb_d_GW. The Ga that gets a hole has Ga_d_GW instead, whose d shell is in the valence, both with the hole and without, but not in the relaxation or the table of atoms. The start is the lowest state of this charge in an earlier search of many sites, shapes and spins, in r²SCAN and HSE06. Its relaxation is in the meta-GGA r²SCAN, as a closed shell. That state's bonds, charges and core levels are used to choose at most three atoms, within 5.5 Å of the defect. On that structure, r²SCAN, the screened hybrid HSE06 and the GGA PBEsol give each one's binding energy as the difference of two total energies (ΔSCF), without and with a whole core hole. Its electron leaves the cell, the valence electrons relax, and the atoms and the other core electrons are held. The hole has no spin, and there is no spin–orbit coupling. Such an energy holds a constant of the PAW file, so only its shift is given, from a reference in the same supercell. Our own code aligns each cell with the perfect one by its far atoms' core levels, and takes out the potential of a charged defect's images, as Kumagai and Oba's point charges (Phys. Rev. B 89, 195205) in the crystal's calculated static permittivity. Bader charges are from critic2, with the smooth valence density summed in the whole density's basins, so they can differ from all-electron ones. The warm-ups start from neutral atoms' density, which in a charged cell draws a harmless warning from VASP's mixer (BRMIX).", "definitions": "A positive shift is to a higher binding energy. It's that between two peaks of one sample, with one Fermi level, in the limit of few defects. A defect that moves the Fermi level also moves all the peaks together, which isn't counted. A charged defect's own potential is counted, with no screening by free carriers or by a nearby defect of the other sign. The initial-state part is from the Kohn–Sham core level in the ground state, and the screening part is the rest, which is negative where the electrons screen the hole better than at the reference. The final state is the one that an SCF with a closed shell reached, and there are no satellites, widths or intensities. Few atoms lie beside a dilute defect, so a shift doesn't show that its peak could be seen. A small v is a vacancy.", "lab_check": "This method missed its lab check, whose mark was a mean miss of 25%. On 36 shifts of a host's atom with one or two known bonds changed, r²SCAN's mean miss was 0.63 eV, or 56% of the measured shifts' mean size (59% in HSE06 and 52% in PBEsol). Of the 34 that were measured at 0.3 eV or more, it gave 33 the right sign and 1 almost no shift, but it gave the smaller shift of Si–H in silicon the wrong sign. All are lines of O, C, Si, Ge or As, so no metal's line was checked, and none was measured at a lone defect in a bulk crystal. They are of the same bond at a surface, at an interface or in a film, where its strain, screening and charge differ. Our shift was too large in 13 of the 14 where our defect was charged (mostly O–H), and too small in 15 of the 22 where it was neutral. On 6 shifts between two forms of a guest, mostly in heavily doped or implanted samples, r²SCAN's mean miss was 2.55 eV (89%), with every sign right. Most of that miss is from two shifts in SiO₂ between forms of opposite charge, which it made about 2.5 times too large.", "known_error": "In our tests in r²SCAN, a cell about twice as large moved 35 shifts at 16 charged defects by a mean 0.02 eV (1.5% of their mean size) and at most 0.08, and 12 shifts at 6 neutral ones by a mean 0.04 eV (6%) and at most 0.15, at a deep defect in silicon. A cutoff of 600 eV with harder PAW files for the light elements moved 20 shifts by a mean 0.01 eV (0.7%). Like atoms' core levels in the perfect cells differ by up to 0.04 eV, and mostly by under 0.01, so a shift of under 0.1 eV means little. Searching 61 defects again, with three times the random moves, found a lower state at 7 of their 183 stable charges (4%).", "notes": ["With one k-point, atoms that should be alike beside a deep defect in silicon can differ in their places and shifts, and the most shifted of them is the one given. This host's narrow gap probably gives it the same error.", "For Be 1s, r²SCAN's initial-state shifts are rough, and so are its screening parts. The whole shifts aren't affected."], "lines": [{"line": "Be 1s", "atom": "Be1", "which": "the defect's own Be", "neighbours_in_r²SCAN": "3 Sb at 2.41 Å", "Bader_charge_in_r²SCAN_e": 1.45, "against": "the line of Be_Ga(-1) in the same crystal", "note": "With the hole the lowest empty level lies only 0.20 eV in PBEsol above the highest filled one, at this k-point. So some charge may have fallen towards that hole, or another final state may lie close by, and this shift is less sure.", "shift_eV": {"r²SCAN": 0.71, "HSE06": 0.76, "PBEsol": 0.65}, "agreement_between_methods": "The three methods agree on the sign. They span 0.11 eV, or 16% of their mean size.", "alignment_and_images_included_in_r²SCAN_eV": 0.08, "reference_sites_in_r²SCAN": [{"neighbours": "4 Sb at 2.48 to 2.49 Å", "Bader_charge_e": 1.43}]}, {"line": "Sb 3d", "atom": "Sb6", "which": "the Sb whose bonds the defect changes most, or one of several such, which is on or near a site of its own, 2.4 Å from the nearest part of the defect", "neighbours_in_r²SCAN": "1 Be at 2.41 Å and 3 Ga at 2.65 to 2.66 Å", "Bader_charge_in_r²SCAN_e": -0.73, "against": "the line of Sb in the perfect crystal", "shift_eV": {"r²SCAN": -0.16, "HSE06": -0.16, "PBEsol": -0.15}, "agreement_between_methods": "The three methods agree on the sign. They span 0.01 eV, or 6% of their mean size.", "parts_in_r²SCAN_eV": {"initial_state": -0.22, "screening": 0.06}, "alignment_and_images_included_in_r²SCAN_eV": -0.07, "reference_sites_in_r²SCAN": [{"neighbours": "4 Ga at 2.65 to 2.66 Å", "Bader_charge_e": -0.31}]}, {"line": "Ga 2p", "atom": "Ga7", "which": "the Ga whose bonds the defect changes most, or one of several such, which is on or near a site of its own, 3.1 Å from the nearest part of the defect", "neighbours_in_r²SCAN": "3 Sb at 2.61 Å", "Bader_charge_in_r²SCAN_e": 0.29, "against": "the line of Ga in the perfect crystal", "note": "With the hole the far atoms feel only part of the charge that they do of a hole in the perfect crystal (63% in r²SCAN and 66% in PBEsol). So some charge may have fallen towards that hole, or another final state may lie close by, and this shift is less sure.", "shift_eV": {"r²SCAN": 0.27, "HSE06": 0.42, "PBEsol": 0.2}, "agreement_between_methods": "The three methods agree on the sign. They span 0.22 eV, or 74% of their mean size.", "parts_in_r²SCAN_eV": {"initial_state": 0.47, "screening": -0.2}, "alignment_and_images_included_in_r²SCAN_eV": -0.07, "reference_sites_in_r²SCAN": [{"neighbours": "4 Sb at 2.65 Å", "Bader_charge_e": 0.31}]}], "structure_in_r²SCAN": {"shape": "One Be lies 0.57 Å from a 4-fold site of Ga, with 3 Sb at 2.41 Å. A 4-fold site of Sb is empty, 3.22 Å from the Be.", "largest_force_eV_per_Å": 0.04, "triplet_above_the_closed_shell_at_this_structure_and_k_point_eV": 0.81, "references": {"Be_Ga(-1)": "One Be lies on a 4-fold site of Ga, with 4 Sb at 2.48 to 2.49 Å."}, "primitive_cell_Å": ["3.0663 -3.0663 0.0000", "-3.0662 0.0000 -3.0659", "3.0663 3.0663 0.0000"], "supercell_matrix": [[3, 6, 3], [3, 0, 3], [3, 0, -3]], "nearest_image_Å": 18.4}, "run_times": ["r²SCAN relaxation in VASP, with core levels and a triplet's single point, 2 runs (215 to 216 atoms): 4,569 to 5,813 s each on 16 vCPUs (AMD EPYC, Intel Xeon).", "r²SCAN relaxation of the perfect cell in VASP, with core levels (216 atoms): 5,455 s on 16 vCPUs (Intel Xeon).", "r²SCAN single point in VASP, and its Bader charges in critic2, 3 runs (215 to 216 atoms): 3,990 to 5,999 s each on 16 vCPUs (AMD EPYC).", "r²SCAN single points without a core hole and with each, in VASP, from a semilocal warm-up, 5 runs (215 to 216 atoms): 3,869 to 5,727 s each on 16 vCPUs (AMD EPYC, Intel Xeon).", "HSE06 single point without a core hole, in VASP, from a semilocal warm-up, 5 runs (215 to 216 atoms): 12,891 to 23,290 s each on 16 vCPUs (AMD EPYC, Intel Xeon).", "HSE06 single point with a core hole, in VASP, from a semilocal warm-up, 6 runs (215 to 216 atoms): 13,592 to 20,728 s each on 16 vCPUs (AMD EPYC, Intel Xeon).", "PBEsol single points without a core hole and with each, in VASP, from a semilocal warm-up, 5 runs (215 to 216 atoms): 2,411 to 6,376 s each on 16 vCPUs (AMD EPYC, Intel Xeon).", "PBEsol single point without a core hole, in VASP, from a semilocal warm-up (216 atoms): 2,911 s on 16 vCPUs (AMD EPYC)."]}